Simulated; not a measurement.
{"material": "amorphous Sm₀.₈Sc₀.₂O₁.₅ on 4H-SiC", "family": "amorphous insulators on GaN and silicon carbide", "design": {"channel": "4H-SiC", "host": "Sm", "guest": "Sc", "share": 0.2, "nitrogen": 0}, "what": "one periodic stack of amorphous Sm₀.₈Sc₀.₂O₁.₅ and 4H-SiC(0001), with two interfaces", "formula": "Sc7Sm29C120H24O66Si120", "method": "Quenched from the melt with the learned potential PET-MAD, and partly relaxed in r²SCAN (our DFT code) with the channel's inner planes held. The barriers use this stack's line-up, HSE06 edges for the channel, and dielectric-dependent PBE0 edges for the vibrating glass. The channel is two mirrored halves, whose backs are capped with hydrogen and face each other across a gap.", "check_against_measurements": {"summary": "Barriers for holes were compared with 18 photoemission values from three groups, mostly of simple oxides on GaN. A change of insulator within one group's values was 0.63 eV off, against 1.03 eV for predicting no change, but among the metal oxides alone it was hardly better than predicting no change. Barriers for electrons failed the same check (1.6 eV off, no better than no change), and oxynitrides, the interface's own dipole and the other properties are unchecked.", "properties": {"barrier for holes": {"bar": "missed, with an error in a change of 0.63 eV, where 0.5 was allowed and predicting no change gives 1.03", "least_change_taken_as_resolved": "0.65 eV"}}, "failed": {"barrier for electrons": "an error in a change of 1.63 eV, against a bar of 0.50 and 1.60 for predicting no change"}}, "known_limit": "Against 12 measured cases on GaN and SiC, ten of this method's conduction edges were within about 0.8 eV, as often high as low. MgO's was about 3 eV too low, and that of an oxide of Al and Ti 1.5 eV too high. So a change in the barrier for electrons between insulators was no better than predicting none. Where our DFT code holds a lanthanide's 4f shell in the core, it uses pslibrary's PAW files with an added f projector. That projector was set by agreement with VASP, so a repeat in VASP isn't wholly independent.", "caveats": ["The learned potential treated Sm as Y. DFT has Sm with its 4f shell in the core, so the edges leave out any 4f levels.", "By our own rule, a cell is partly crystallised if its cations' strongest Bragg peak is over half a perfect crystal's. Glassy ones have 0.15 to 0.4 of it, and some lie between.", "The hybrid's gaps of these glasses can miss those of real films by about 2 eV either way. Silica's is 9.9 eV against a measured 8.9 (Afanas'ev and Stesmans, 2000), and MgO's barriers on GaN are 2.3 eV for holes and 0.1 for electrons, against a measured 1.2 and 2.8 (Supardan and colleagues, 2019)."], "caution": "Some of these results are doubtful; see the notes after them.", "quench_ps": 13.8, "partly_crystallised": false, "strongest_bragg_peak_of_the_cations": 0.365, "barriers_ev": {"electrons": -0.367, "holes": 2.694}, "r2scan_gap_at_one_k_point_ev": 2.003, "largest_force_left_ev_angstrom": 0.103, "structure_from_learned_potential": {"lattice_angstrom": [[9.228, 5.328, 0.0], [-9.228, 5.328, 0.0], [0.0, 0.0, 44.923]], "sites_fractional": [["Si", 0.9968, 0.4958, 0.6105], ["Si", 0.1676, 0.837, 0.6111], ["Si", 0.9987, 0.0036, 0.6106], ["Si", 0.1661, 0.3339, 0.6101], ["Si", 0.332, 0.6671, 0.6126], ["Si", 0.3323, 0.1689, 0.6091], ["Si", 0.5015, 0.5024, 0.612], ["Si", 0.6654, 0.8341, 0.6096], ["Si", 0.4991, 0.0042, 0.6096], ["Si", 0.6674, 0.3362, 0.6112], ["Si", 0.8342, 0.6707, 0.6106], ["Si", 0.8294, 0.1669, 0.6079], ["C", 0.1656, 0.6671, 0.5977], ["C", 0.3321, 0.0015, 0.5959], ["C", 0.1659, 0.1684, 0.5958], ["C", 0.3346, 0.5024, 0.5974], ["C", 0.4975, 0.8342, 0.5969], ["C", 0.5005, 0.3367, 0.5968], ["C", 0.6657, 0.6674, 0.5966], ["C", 0.8309, 0.9998, 0.5955], ["C", 0.6643, 0.1694, 0.5953], ["C", 0.8338, 0.5025, 0.5966], ["C", 0.0012, 0.8365, 0.5967], ["C", 0.9996, 0.3327, 0.5956], ["Si", 0.1665, 0.6668, 0.5548], ["Si", 0.3328, 1.0, 0.554], ["Si", 0.1663, 0.1669, 0.554], ["Si", 0.3339, 0.5007, 0.5547], ["Si", 0.4992, 0.8331, 0.5544], ["Si", 0.5003, 0.3344, 0.5544], ["Si", 0.6662, 0.6664, 0.5543], ["Si", 0.8329, 0.9996, 0.5538], ["Si", 0.6659, 0.1673, 0.5537], ["Si", 0.8335, 0.5005, 0.5544], ["Si", 0.0004, 0.8338, 0.5545], ["Si", 0.0002, 0.3334, 0.5538], ["C", 0.1667, 0.5, 0.5401], ["C", 0.3333, 0.8333, 0.5401], ["C", 0.1667, 1.0, 0.5401], ["C", 0.3333, 0.3333, 0.5401], ["C", 0.5, 0.6667, 0.5401], ["C", 0.5, 0.1667, 0.5401], ["C", 0.6667, 0.5, 0.5401], ["C", 0.8333, 0.8333, 0.5401], ["C", 0.6667, 1.0, 0.5401], ["C", 0.8333, 0.3333, 0.5401], ["C", 0.0, 0.6667, 0.5401], ["C", 0.0, 0.1667, 0.5401], ["Si", 0.1667, 0.5, 0.4979], ["Si", 0.3333, 0.8333, 0.4979], ["Si", 0.1667, 1.0, 0.4979], ["Si", 0.3333, 0.3333, 0.4979], ["Si", 0.5, 0.6667, 0.4979], ["Si", 0.5, 0.1667, 0.4979], ["Si", 0.6667, 0.5, 0.4979], ["Si", 0.8333, 0.8333, 0.4979], ["Si", 0.6667, 1.0, 0.4979], ["Si", 0.8333, 0.3333, 0.4979], ["Si", 0.0, 0.6667, 0.4979], ["Si", 0.0, 0.1667, 0.4979], ["C", 0.1667, 0.6667, 0.4839], ["C", 0.3333, 0.0, 0.4839], ["C", 0.1667, 0.1667, 0.4839], ["C", 0.3333, 0.5, 0.4839], ["C", 0.5, 0.8333, 0.4839], ["C", 0.5, 0.3333, 0.4839], ["C", 0.6667, 0.6667, 0.4839], ["C", 0.8333, 0.0, 0.4839], ["C", 0.6667, 0.1667, 0.4839], ["C", 0.8333, 0.5, 0.4839], ["C", 0.0, 0.8333, 0.4839], ["C", 0.0, 0.3333, 0.4839], ["Si", 0.1667, 0.6667, 0.4419], ["Si", 0.3333, 0.0, 0.4419], ["Si", 0.1667, 0.1667, 0.4419], ["Si", 0.3333, 0.5, 0.4419], ["Si", 0.5, 0.8333, 0.4419], ["Si", 0.5, 0.3333, 0.4419], ["Si", 0.6667, 0.6667, 0.4419], ["Si", 0.8333, 0.0, 0.4419], ["Si", 0.6667, 0.1667, 0.4419], ["Si", 0.8333, 0.5, 0.4419], ["Si", 0.0, 0.8333, 0.4419], ["Si", 0.0, 0.3333, 0.4419], ["C", 1.0, 0.5, 0.428], ["C", 0.1667, 0.8333, 0.428], ["C", 0.0, 0.0, 0.428], ["C", 0.1667, 0.3333, 0.428], ["C", 0.3333, 0.6667, 0.428], ["C", 0.3333, 0.1667, 0.428], ["C", 0.5, 0.5, 0.428], ["C", 0.6667, 0.8333, 0.428], ["C", 0.5, 1.0, 0.428], ["C", 0.6667, 0.3333, 0.428], ["C", 0.8333, 0.6667, 0.428], ["C", 0.8333, 0.1667, 0.428], ["Si", 1.0, 0.5, 0.3858], ["Si", 0.1667, 0.8333, 0.3858], ["Si", 0.0, 0.0, 0.3858], ["Si", 0.1667, 0.3333, 0.3858], ["Si", 0.3333, 0.6667, 0.3858], ["Si", 0.3333, 0.1667, 0.3858], ["Si", 0.5, 0.5, 0.3858], ["Si", 0.6667, 0.8333, 0.3858], ["Si", 0.5, 1.0, 0.3858], ["Si", 0.6667, 0.3333, 0.3858], ["Si", 0.8333, 0.6667, 0.3858], ["Si", 0.8333, 0.1667, 0.3858], ["C", 0.1667, 0.6667, 0.3718], ["C", 0.3333, 0.0, 0.3718], ["C", 0.1667, 0.1667, 0.3718], ["C", 0.3333, 0.5, 0.3718], ["C", 0.5, 0.8333, 0.3718], ["C", 0.5, 0.3333, 0.3718], ["C", 0.6667, 0.6667, 0.3718], ["C", 0.8333, 0.0, 0.3718], ["C", 0.6667, 0.1667, 0.3718], ["C", 0.8333, 0.5, 0.3718], ["C", 0.0, 0.8333, 0.3718], ["C", 0.0, 0.3333, 0.3718], ["H", 0.1667, 0.6667, 0.348], ["H", 0.3333, 0.0, 0.348], ["H", 0.1667, 0.1667, 0.348], ["H", 0.3333, 0.5, 0.348], ["H", 0.5, 0.8333, 0.348], ["H", 0.5, 0.3333, 0.348], ["H", 0.6667, 0.6667, 0.348], ["H", 0.8333, 0.0, 0.348], ["H", 0.6667, 0.1667, 0.348], ["H", 0.8333, 0.5, 0.348], ["H", 0.0, 0.8333, 0.348], ["H", 0.0, 0.3333, 0.348], ["Si", 0.9965, 0.4991, 0.9988], ["Si", 0.1664, 0.8305, 0.9984], ["Si", 0.0035, 0.0007, 0.0017], ["Si", 0.1619, 0.3348, 0.0005], ["Si", 0.3344, 0.6683, 0.9991], ["Si", 0.3277, 0.1664, 0.9977], ["Si", 0.4945, 0.4986, 0.9993], ["Si", 0.6678, 0.8342, 0.0009], ["Si", 0.4996, 0.9999, 0.9984], ["Si", 0.6637, 0.3405, 0.0008], ["Si", 0.8341, 0.6692, 0.9985], ["Si", 0.8351, 0.1707, 0.0012], ["C", 0.1664, 0.6658, 0.0131], ["C", 0.3324, 0.0007, 0.012], ["C", 0.1666, 0.1691, 0.0144], ["C", 0.3317, 0.5017, 0.0137], ["C", 0.5003, 0.8349, 0.0136], ["C", 0.4937, 0.3324, 0.0136], ["C", 0.6646, 0.6651, 0.0132], ["C", 0.8345, 0.0016, 0.0142], ["C", 0.665, 0.1694, 0.0129], ["C", 0.833, 0.5031, 0.0139], ["C", 0.0013, 0.8324, 0.0138], ["C", 0.9979, 0.3357, 0.0148], ["Si", 0.1666, 0.6665, 0.0554], ["Si", 0.3331, 0.0002, 0.0551], ["Si", 0.1672, 0.1673, 0.0561], ["Si", 0.3332, 0.5006, 0.0558], ["Si", 0.4997, 0.8335, 0.0558], ["Si", 0.4983, 0.3329, 0.0558], ["Si", 0.6662, 0.6659, 0.0557], ["Si", 0.8336, 0.0003, 0.0563], ["Si", 0.6661, 0.1671, 0.0557], ["Si", 0.8337, 0.5009, 0.0558], ["Si", 0.0004, 0.8326, 0.0558], ["Si", 0.9997, 0.3341, 0.0563], ["C", 0.1667, 0.5, 0.0699], ["C", 0.3333, 0.8333, 0.0699], ["C", 0.1667, 1.0, 0.0699], ["C", 0.3333, 0.3333, 0.0699], ["C", 0.5, 0.6667, 0.0699], ["C", 0.5, 0.1667, 0.0699], ["C", 0.6667, 0.5, 0.0699], ["C", 0.8333, 0.8333, 0.0699], ["C", 0.6667, 1.0, 0.0699], ["C", 0.8333, 0.3333, 0.0699], ["C", 0.0, 0.6667, 0.0699], ["C", 0.0, 0.1667, 0.0699], ["Si", 0.1667, 0.5, 0.1121], ["Si", 0.3333, 0.8333, 0.1121], ["Si", 0.1667, 1.0, 0.1121], ["Si", 0.3333, 0.3333, 0.1121], ["Si", 0.5, 0.6667, 0.1121], ["Si", 0.5, 0.1667, 0.1121], ["Si", 0.6667, 0.5, 0.1121], ["Si", 0.8333, 0.8333, 0.1121], ["Si", 0.6667, 1.0, 0.1121], ["Si", 0.8333, 0.3333, 0.1121], ["Si", 0.0, 0.6667, 0.1121], ["Si", 0.0, 0.1667, 0.1121], ["C", 0.1667, 0.6667, 0.1261], ["C", 0.3333, 0.0, 0.1261], ["C", 0.1667, 0.1667, 0.1261], ["C", 0.3333, 0.5, 0.1261], ["C", 0.5, 0.8333, 0.1261], ["C", 0.5, 0.3333, 0.1261], ["C", 0.6667, 0.6667, 0.1261], ["C", 0.8333, 0.0, 0.1261], ["C", 0.6667, 0.1667, 0.1261], ["C", 0.8333, 0.5, 0.1261], ["C", 0.0, 0.8333, 0.1261], ["C", 0.0, 0.3333, 0.1261], ["Si", 0.1667, 0.6667, 0.1682], ["Si", 0.3333, 0.0, 0.1682], ["Si", 0.1667, 0.1667, 0.1682], ["Si", 0.3333, 0.5, 0.1682], ["Si", 0.5, 0.8333, 0.1682], ["Si", 0.5, 0.3333, 0.1682], ["Si", 0.6667, 0.6667, 0.1682], ["Si", 0.8333, 0.0, 0.1682], ["Si", 0.6667, 0.1667, 0.1682], ["Si", 0.8333, 0.5, 0.1682], ["Si", 0.0, 0.8333, 0.1682], ["Si", 0.0, 0.3333, 0.1682], ["C", 1.0, 0.5, 0.182], ["C", 0.1667, 0.8333, 0.182], ["C", 0.0, 0.0, 0.182], ["C", 0.1667, 0.3333, 0.182], ["C", 0.3333, 0.6667, 0.182], ["C", 0.3333, 0.1667, 0.182], ["C", 0.5, 0.5, 0.182], ["C", 0.6667, 0.8333, 0.182], ["C", 0.5, 1.0, 0.182], ["C", 0.6667, 0.3333, 0.182], ["C", 0.8333, 0.6667, 0.182], ["C", 0.8333, 0.1667, 0.182], ["Si", 1.0, 0.5, 0.2242], ["Si", 0.1667, 0.8333, 0.2242], ["Si", 0.0, 0.0, 0.2242], ["Si", 0.1667, 0.3333, 0.2242], ["Si", 0.3333, 0.6667, 0.2242], ["Si", 0.3333, 0.1667, 0.2242], ["Si", 0.5, 0.5, 0.2242], ["Si", 0.6667, 0.8333, 0.2242], ["Si", 0.5, 1.0, 0.2242], ["Si", 0.6667, 0.3333, 0.2242], ["Si", 0.8333, 0.6667, 0.2242], ["Si", 0.8333, 0.1667, 0.2242], ["C", 0.1667, 0.6667, 0.2382], ["C", 0.3333, 0.0, 0.2382], ["C", 0.1667, 0.1667, 0.2382], ["C", 0.3333, 0.5, 0.2382], ["C", 0.5, 0.8333, 0.2382], ["C", 0.5, 0.3333, 0.2382], ["C", 0.6667, 0.6667, 0.2382], ["C", 0.8333, 0.0, 0.2382], ["C", 0.6667, 0.1667, 0.2382], ["C", 0.8333, 0.5, 0.2382], ["C", 0.0, 0.8333, 0.2382], ["C", 0.0, 0.3333, 0.2382], ["H", 0.1667, 0.6667, 0.2621], ["H", 0.3333, 0.0, 0.2621], ["H", 0.1667, 0.1667, 0.2621], ["H", 0.3333, 0.5, 0.2621], ["H", 0.5, 0.8333, 0.2621], ["H", 0.5, 0.3333, 0.2621], ["H", 0.6667, 0.6667, 0.2621], ["H", 0.8333, 0.0, 0.2621], ["H", 0.6667, 0.1667, 0.2621], ["H", 0.8333, 0.5, 0.2621], ["H", 0.0, 0.8333, 0.2621], ["H", 0.0, 0.3333, 0.2621], ["Sm", 0.2934, 0.3332, 0.9333], ["O", 0.4831, 0.4885, 0.962], ["O", 0.0923, 0.7671, 0.8994], ["O", 0.7042, 0.4922, 0.8472], ["Sm", 0.5732, 0.5708, 0.7438], ["O", 0.3335, 0.0869, 0.8979], ["O", 0.6775, 0.8427, 0.9641], ["Sm", 0.3492, 0.0355, 0.6782], ["O", 0.6895, 0.7085, 0.7042], ["O", 0.8267, 0.0543, 0.6979], ["Sm", 0.5185, 0.7437, 0.8046], ["O", 0.5013, 0.0134, 0.6463], ["O", 0.5585, 0.8769, 0.8449], ["Sm", 0.9411, 0.6916, 0.86], ["Sm", 0.9028, 0.8825, 0.7969], ["O", 0.6151, 0.7317, 0.9042], ["O", 0.865, 0.8371, 0.8452], ["Sc", 0.6542, 0.0868, 0.8257], ["O", 0.0751, 0.2984, 0.8262], ["O", 0.6919, 0.0153, 0.9153], ["O", 0.7661, 0.0099, 0.7938], ["Sm", 0.5348, 0.3004, 0.8728], ["O", 0.0565, 0.4978, 0.7734], ["O", 0.6945, 0.3614, 0.9058], ["O", 0.1557, 0.3384, 0.9647], ["O", 0.9435, 0.6688, 0.6971], ["O", 0.672, 0.3456, 0.6471], ["O", 0.516, 0.8594, 0.699], ["O", 0.309, 0.1644, 0.9609], ["O", 0.4593, 0.4286, 0.8972], ["Sm", 0.9288, 0.8693, 0.6838], ["O", 0.1629, 0.8282, 0.8365], ["O", 0.9272, 0.9407, 0.7476], ["O", 0.4928, 0.7326, 0.7551], ["O", 0.1562, 0.0058, 0.7], ["Sc", 0.6617, 0.9987, 0.6689], ["O", 0.5969, 0.0512, 0.744], ["O", 0.4696, 0.1003, 0.8389], ["O", 0.1792, 0.8451, 0.6481], ["Sm", 0.5572, 0.2308, 0.7473], ["Sm", 0.7647, 0.9312, 0.8752], ["Sm", 0.7137, 0.9326, 0.7372], ["Sm", 0.9649, 0.5974, 0.7409], ["O", 0.992, 0.0091, 0.6463], ["Sm", 0.2999, 0.9954, 0.803], ["O", 0.216, 0.7125, 0.7239], ["O", 0.3457, 0.6793, 0.9621], ["O", 0.3358, 0.0328, 0.7544], ["Sc", 0.1145, 0.6477, 0.807], ["O", 0.7244, 0.4752, 0.7401], ["O", 0.1492, 0.0723, 0.7968], ["O", 0.6574, 0.8329, 0.6468], ["Sm", 0.3241, 0.9084, 0.8738], ["O", 0.3655, 0.7639, 0.902], ["O", 0.6814, 0.6805, 0.7871], ["O", 0.009, 0.9993, 0.9653], ["O", 0.1668, 0.3319, 0.6466], ["Sm", 0.1989, 0.4771, 0.7347], ["O", 0.8399, 0.173, 0.9644], ["Sm", 0.7143, 0.4847, 0.8007], ["O", 0.6574, 0.3545, 0.9646], ["Sm", 0.2734, 0.3233, 0.8062], ["Sm", 0.6652, 0.5326, 0.9326], ["O", 0.4748, 0.261, 0.7034], ["O", 0.7268, 0.2734, 0.7952], ["O", 0.1439, 0.2686, 0.7091], ["Sm", 0.6779, 0.1969, 0.938], ["Sc", 0.3936, 0.8599, 0.7454], ["O", 0.8306, 0.6786, 0.6468], ["Sm", 0.1353, 0.9618, 0.9292], ["O", 0.332, 0.1703, 0.6456], ["Sc", 0.8537, 0.0117, 0.9429], ["Sm", 0.0087, 0.3539, 0.8653], ["Sm", 0.1591, 0.6359, 0.9323], ["Sm", 0.1275, 0.6535, 0.6762], ["O", 0.9948, 0.4777, 0.6469], ["O", 0.8002, 0.1566, 0.8566], ["O", 0.51, 0.9977, 0.9615], ["Sm", 0.9381, 0.2652, 0.7888], ["O", 0.1893, 0.4523, 0.8991], ["O", 0.1664, 0.8229, 0.9616], ["O", 0.3257, 0.8005, 0.7909], ["O", 0.9947, 0.4976, 0.9627], ["O", 0.8158, 0.1627, 0.644], ["Sc", 0.5247, 0.8293, 0.9343], ["Sm", 0.7162, 0.5051, 0.6797], ["O", 0.8302, 0.6721, 0.9623], ["O", 0.0104, 0.4448, 0.7091], ["Sm", 0.9828, 0.2719, 0.6779], ["O", 0.5051, 0.5079, 0.6498], ["O", 0.9606, 0.0066, 0.9069], ["Sm", 0.3221, 0.3218, 0.6787], ["O", 0.3876, 0.5432, 0.8294], ["O", 0.0088, 0.5322, 0.8432], ["O", 0.4789, 0.3609, 0.7789], ["Sc", 0.5046, 0.6817, 0.6782], ["O", 0.3986, 0.5192, 0.7088], ["Sm", 0.4135, 0.5983, 0.8784], ["O", 0.953, 0.6808, 0.7902], ["O", 0.3317, 0.6646, 0.6496], ["O", 0.1527, 0.304, 0.7674], ["Sm", 0.1517, 0.1042, 0.7422]]}, "structure_after_r2scan": {"lattice_angstrom": [[9.228, 5.328, 0.0], [-9.228, 5.328, 0.0], [0.0, 0.0, 44.923]], "sites_fractional": [["Si", 0.9931, 0.4915, 0.6102], ["Si", 0.1672, 0.8358, 0.6108], ["Si", 0.0001, 0.0043, 0.6098], ["Si", 0.1657, 0.3326, 0.6095], ["Si", 0.3336, 0.6648, 0.6111], ["Si", 0.3343, 0.1649, 0.6084], ["Si", 0.5007, 0.4984, 0.6109], ["Si", 0.6659, 0.8301, 0.6087], ["Si", 0.4994, 0.0, 0.6085], ["Si", 0.6654, 0.331, 0.6103], ["Si", 0.8337, 0.6685, 0.6099], ["Si", 0.827, 0.1624, 0.6075], ["C", 0.1644, 0.6642, 0.598], ["C", 0.3324, 0.9978, 0.5953], ["C", 0.1681, 0.1678, 0.5956], ["C", 0.3341, 0.4997, 0.5967], ["C", 0.4987, 0.8314, 0.5961], ["C", 0.5001, 0.3335, 0.5961], ["C", 0.6653, 0.6642, 0.596], ["C", 0.8309, 0.9972, 0.5951], ["C", 0.6638, 0.1663, 0.5947], ["C", 0.8321, 0.4997, 0.5963], ["C", 0.001, 0.8355, 0.5966], ["C", 0.9977, 0.3295, 0.5956], ["Si", 0.1661, 0.6662, 0.5548], ["Si", 0.3329, 0.9993, 0.5536], ["Si", 0.1669, 0.1669, 0.5539], ["Si", 0.3338, 0.5, 0.5543], ["Si", 0.4995, 0.8327, 0.554], ["Si", 0.5002, 0.3339, 0.5541], ["Si", 0.6661, 0.6658, 0.554], ["Si", 0.8328, 0.9991, 0.5536], ["Si", 0.6659, 0.1668, 0.5534], ["Si", 0.8331, 0.4999, 0.5543], ["Si", 0.0004, 0.8338, 0.5543], ["Si", 0.9996, 0.3327, 0.5538], ["C", 0.1667, 0.5, 0.5401], ["C", 0.3333, 0.8333, 0.5401], ["C", 0.1667, 1.0, 0.5401], ["C", 0.3333, 0.3333, 0.5401], ["C", 0.5, 0.6667, 0.5401], ["C", 0.5, 0.1667, 0.5401], ["C", 0.6667, 0.5, 0.5401], ["C", 0.8333, 0.8333, 0.5401], ["C", 0.6667, 1.0, 0.5401], ["C", 0.8333, 0.3333, 0.5401], ["C", 0.0, 0.6667, 0.5401], ["C", 0.0, 0.1667, 0.5401], ["Si", 0.1667, 0.5, 0.4979], ["Si", 0.3333, 0.8333, 0.4979], ["Si", 0.1667, 1.0, 0.4979], ["Si", 0.3333, 0.3333, 0.4979], ["Si", 0.5, 0.6667, 0.4979], ["Si", 0.5, 0.1667, 0.4979], ["Si", 0.6667, 0.5, 0.4979], ["Si", 0.8333, 0.8333, 0.4979], ["Si", 0.6667, 1.0, 0.4979], ["Si", 0.8333, 0.3333, 0.4979], ["Si", 0.0, 0.6667, 0.4979], ["Si", 0.0, 0.1667, 0.4979], ["C", 0.1667, 0.6667, 0.4839], ["C", 0.3333, 0.0, 0.4839], ["C", 0.1667, 0.1667, 0.4839], ["C", 0.3333, 0.5, 0.4839], ["C", 0.5, 0.8333, 0.4839], ["C", 0.5, 0.3333, 0.4839], ["C", 0.6667, 0.6667, 0.4839], ["C", 0.8333, 0.0, 0.4839], ["C", 0.6667, 0.1667, 0.4839], ["C", 0.8333, 0.5, 0.4839], ["C", 0.0, 0.8333, 0.4839], ["C", 0.0, 0.3333, 0.4839], ["Si", 0.1667, 0.6667, 0.4419], ["Si", 0.3333, 0.0, 0.4419], ["Si", 0.1667, 0.1667, 0.4419], ["Si", 0.3333, 0.5, 0.4419], ["Si", 0.5, 0.8333, 0.4419], ["Si", 0.5, 0.3333, 0.4419], ["Si", 0.6667, 0.6667, 0.4419], ["Si", 0.8333, 0.0, 0.4419], ["Si", 0.6667, 0.1667, 0.4419], ["Si", 0.8333, 0.5, 0.4419], ["Si", 0.0, 0.8333, 0.4419], ["Si", 0.0, 0.3333, 0.4419], ["C", 1.0, 0.5, 0.428], ["C", 0.1667, 0.8333, 0.428], ["C", 0.0, 0.0, 0.428], ["C", 0.1667, 0.3333, 0.428], ["C", 0.3333, 0.6667, 0.428], ["C", 0.3333, 0.1667, 0.428], ["C", 0.5, 0.5, 0.428], ["C", 0.6667, 0.8333, 0.428], ["C", 0.5, 1.0, 0.428], ["C", 0.6667, 0.3333, 0.428], ["C", 0.8333, 0.6667, 0.428], ["C", 0.8333, 0.1667, 0.428], ["Si", 1.0, 0.5, 0.3858], ["Si", 0.1667, 0.8333, 0.3858], ["Si", 0.0, 0.0, 0.3858], ["Si", 0.1667, 0.3333, 0.3858], ["Si", 0.3333, 0.6667, 0.3858], ["Si", 0.3333, 0.1667, 0.3858], ["Si", 0.5, 0.5, 0.3858], ["Si", 0.6667, 0.8333, 0.3858], ["Si", 0.5, 1.0, 0.3858], ["Si", 0.6667, 0.3333, 0.3858], ["Si", 0.8333, 0.6667, 0.3858], ["Si", 0.8333, 0.1667, 0.3858], ["C", 0.1667, 0.6667, 0.3718], ["C", 0.3333, 0.0, 0.3718], ["C", 0.1667, 0.1667, 0.3718], ["C", 0.3333, 0.5, 0.3718], ["C", 0.5, 0.8333, 0.3718], ["C", 0.5, 0.3333, 0.3718], ["C", 0.6667, 0.6667, 0.3718], ["C", 0.8333, 0.0, 0.3718], ["C", 0.6667, 0.1667, 0.3718], ["C", 0.8333, 0.5, 0.3718], ["C", 0.0, 0.8333, 0.3718], ["C", 0.0, 0.3333, 0.3718], ["H", 0.1667, 0.6667, 0.348], ["H", 0.3333, 0.0, 0.348], ["H", 0.1667, 0.1667, 0.348], ["H", 0.3333, 0.5, 0.348], ["H", 0.5, 0.8333, 0.348], ["H", 0.5, 0.3333, 0.348], ["H", 0.6667, 0.6667, 0.348], ["H", 0.8333, 0.0, 0.348], ["H", 0.6667, 0.1667, 0.348], ["H", 0.8333, 0.5, 0.348], ["H", 0.0, 0.8333, 0.348], ["H", 0.0, 0.3333, 0.348], ["Si", 0.9922, 0.4938, 0.9996], ["Si", 0.1679, 0.8289, 0.9995], ["Si", 0.0056, 0.0005, 0.002], ["Si", 0.1649, 0.3381, 0.0009], ["Si", 0.3368, 0.6687, 0.0006], ["Si", 0.3294, 0.1648, 0.9989], ["Si", 0.496, 0.4984, 0.9997], ["Si", 0.6691, 0.8326, 0.0014], ["Si", 0.5029, 0.0024, 0.9992], ["Si", 0.6635, 0.3413, 0.001], ["Si", 0.8379, 0.6714, 0.9996], ["Si", 0.8397, 0.1679, 0.0022], ["C", 0.1652, 0.6622, 0.0133], ["C", 0.3343, 0.9996, 0.0127], ["C", 0.1679, 0.1704, 0.0143], ["C", 0.3344, 0.5024, 0.0144], ["C", 0.5029, 0.8364, 0.0141], ["C", 0.4943, 0.3318, 0.0141], ["C", 0.6662, 0.6646, 0.0135], ["C", 0.8357, 0.9988, 0.0149], ["C", 0.6693, 0.1713, 0.0128], ["C", 0.8326, 0.503, 0.0144], ["C", 0.0044, 0.8338, 0.0145], ["C", 0.9994, 0.3344, 0.0155], ["Si", 0.1659, 0.6654, 0.0556], ["Si", 0.3334, 1.0, 0.0554], ["Si", 0.1673, 0.1676, 0.0561], ["Si", 0.3337, 0.5004, 0.0561], ["Si", 0.5003, 0.8339, 0.0561], ["Si", 0.4983, 0.3329, 0.056], ["Si", 0.6662, 0.6656, 0.0558], ["Si", 0.8338, 0.9996, 0.0566], ["Si", 0.667, 0.1676, 0.0557], ["Si", 0.8334, 0.5008, 0.056], ["Si", 0.0009, 0.8329, 0.0562], ["Si", 0.0, 0.3338, 0.0567], ["C", 0.1667, 0.5, 0.0699], ["C", 0.3333, 0.8333, 0.0699], ["C", 0.1667, 1.0, 0.0699], ["C", 0.3333, 0.3333, 0.0699], ["C", 0.5, 0.6667, 0.0699], ["C", 0.5, 0.1667, 0.0699], ["C", 0.6667, 0.5, 0.0699], ["C", 0.8333, 0.8333, 0.0699], ["C", 0.6667, 1.0, 0.0699], ["C", 0.8333, 0.3333, 0.0699], ["C", 0.0, 0.6667, 0.0699], ["C", 0.0, 0.1667, 0.0699], ["Si", 0.1667, 0.5, 0.1121], ["Si", 0.3333, 0.8333, 0.1121], ["Si", 0.1667, 1.0, 0.1121], ["Si", 0.3333, 0.3333, 0.1121], ["Si", 0.5, 0.6667, 0.1121], ["Si", 0.5, 0.1667, 0.1121], ["Si", 0.6667, 0.5, 0.1121], ["Si", 0.8333, 0.8333, 0.1121], ["Si", 0.6667, 1.0, 0.1121], ["Si", 0.8333, 0.3333, 0.1121], ["Si", 0.0, 0.6667, 0.1121], ["Si", 0.0, 0.1667, 0.1121], ["C", 0.1667, 0.6667, 0.1261], ["C", 0.3333, 0.0, 0.1261], ["C", 0.1667, 0.1667, 0.1261], ["C", 0.3333, 0.5, 0.1261], ["C", 0.5, 0.8333, 0.1261], ["C", 0.5, 0.3333, 0.1261], ["C", 0.6667, 0.6667, 0.1261], ["C", 0.8333, 0.0, 0.1261], ["C", 0.6667, 0.1667, 0.1261], ["C", 0.8333, 0.5, 0.1261], ["C", 0.0, 0.8333, 0.1261], ["C", 0.0, 0.3333, 0.1261], ["Si", 0.1667, 0.6667, 0.1682], ["Si", 0.3333, 0.0, 0.1682], ["Si", 0.1667, 0.1667, 0.1682], ["Si", 0.3333, 0.5, 0.1682], ["Si", 0.5, 0.8333, 0.1682], ["Si", 0.5, 0.3333, 0.1682], ["Si", 0.6667, 0.6667, 0.1682], ["Si", 0.8333, 0.0, 0.1682], ["Si", 0.6667, 0.1667, 0.1682], ["Si", 0.8333, 0.5, 0.1682], ["Si", 0.0, 0.8333, 0.1682], ["Si", 0.0, 0.3333, 0.1682], ["C", 1.0, 0.5, 0.182], ["C", 0.1667, 0.8333, 0.182], ["C", 0.0, 0.0, 0.182], ["C", 0.1667, 0.3333, 0.182], ["C", 0.3333, 0.6667, 0.182], ["C", 0.3333, 0.1667, 0.182], ["C", 0.5, 0.5, 0.182], ["C", 0.6667, 0.8333, 0.182], ["C", 0.5, 1.0, 0.182], ["C", 0.6667, 0.3333, 0.182], ["C", 0.8333, 0.6667, 0.182], ["C", 0.8333, 0.1667, 0.182], ["Si", 1.0, 0.5, 0.2242], ["Si", 0.1667, 0.8333, 0.2242], ["Si", 0.0, 0.0, 0.2242], ["Si", 0.1667, 0.3333, 0.2242], ["Si", 0.3333, 0.6667, 0.2242], ["Si", 0.3333, 0.1667, 0.2242], ["Si", 0.5, 0.5, 0.2242], ["Si", 0.6667, 0.8333, 0.2242], ["Si", 0.5, 1.0, 0.2242], ["Si", 0.6667, 0.3333, 0.2242], ["Si", 0.8333, 0.6667, 0.2242], ["Si", 0.8333, 0.1667, 0.2242], ["C", 0.1667, 0.6667, 0.2382], ["C", 0.3333, 0.0, 0.2382], ["C", 0.1667, 0.1667, 0.2382], ["C", 0.3333, 0.5, 0.2382], ["C", 0.5, 0.8333, 0.2382], ["C", 0.5, 0.3333, 0.2382], ["C", 0.6667, 0.6667, 0.2382], ["C", 0.8333, 0.0, 0.2382], ["C", 0.6667, 0.1667, 0.2382], ["C", 0.8333, 0.5, 0.2382], ["C", 0.0, 0.8333, 0.2382], ["C", 0.0, 0.3333, 0.2382], ["H", 0.1667, 0.6667, 0.2621], ["H", 0.3333, 0.0, 0.2621], ["H", 0.1667, 0.1667, 0.2621], ["H", 0.3333, 0.5, 0.2621], ["H", 0.5, 0.8333, 0.2621], ["H", 0.5, 0.3333, 0.2621], ["H", 0.6667, 0.6667, 0.2621], ["H", 0.8333, 0.0, 0.2621], ["H", 0.6667, 0.1667, 0.2621], ["H", 0.8333, 0.5, 0.2621], ["H", 0.0, 0.8333, 0.2621], ["H", 0.0, 0.3333, 0.2621], ["Sm", 0.2933, 0.3238, 0.9335], ["O", 0.485, 0.49, 0.9625], ["O", 0.1057, 0.7579, 0.9005], ["O", 0.7039, 0.4853, 0.8464], ["Sm", 0.553, 0.5266, 0.7417], ["O", 0.3575, 0.0835, 0.899], ["O", 0.6784, 0.8383, 0.9646], ["Sm", 0.3616, 0.027, 0.6797], ["O", 0.6806, 0.6918, 0.7041], ["O", 0.8213, 0.0327, 0.6972], ["Sm", 0.522, 0.7323, 0.8034], ["O", 0.5021, 0.0006, 0.6451], ["O", 0.5428, 0.8605, 0.8471], ["Sm", 0.9407, 0.6667, 0.8625], ["Sm", 0.9095, 0.8659, 0.7981], ["O", 0.6491, 0.7283, 0.9036], ["O", 0.8733, 0.822, 0.8469], ["Sc", 0.65, 0.0696, 0.8252], ["O", 0.0768, 0.2636, 0.8313], ["O", 0.6981, 0.0147, 0.9163], ["O", 0.7625, 0.981, 0.7987], ["Sm", 0.5585, 0.2931, 0.8744], ["O", 0.0509, 0.4811, 0.7752], ["O", 0.7495, 0.3931, 0.9044], ["O", 0.1632, 0.3555, 0.9652], ["O", 0.952, 0.6729, 0.6963], ["O", 0.6655, 0.3294, 0.6463], ["O", 0.5094, 0.8502, 0.6989], ["O", 0.313, 0.1575, 0.9622], ["O", 0.47, 0.4192, 0.8971], ["Sm", 0.9333, 0.8712, 0.6824], ["O", 0.1703, 0.8098, 0.8367], ["O", 0.939, 0.9232, 0.7462], ["O", 0.4666, 0.6885, 0.7535], ["O", 0.1698, 0.0277, 0.6969], ["Sc", 0.6581, 0.983, 0.6679], ["O", 0.6011, 0.0175, 0.7496], ["O", 0.476, 0.0956, 0.8379], ["O", 0.178, 0.8456, 0.6478], ["Sm", 0.5743, 0.2117, 0.7481], ["Sm", 0.7773, 0.9305, 0.8747], ["Sm", 0.7126, 0.8935, 0.7363], ["Sm", 0.9751, 0.6069, 0.7412], ["O", 0.9987, 0.0217, 0.6454], ["Sm", 0.3092, 0.9808, 0.8017], ["O", 0.2159, 0.7043, 0.7231], ["O", 0.3528, 0.6833, 0.964], ["O", 0.3397, 0.0101, 0.7501], ["Sc", 0.1199, 0.6336, 0.8079], ["O", 0.7329, 0.4612, 0.7406], ["O", 0.1514, 0.0531, 0.7966], ["O", 0.6593, 0.8236, 0.6461], ["Sm", 0.3412, 0.897, 0.8738], ["O", 0.3807, 0.7573, 0.9051], ["O", 0.6816, 0.6637, 0.7831], ["O", 0.013, 0.9992, 0.9656], ["O", 0.165, 0.3354, 0.6461], ["Sm", 0.2023, 0.4744, 0.7364], ["O", 0.8547, 0.1646, 0.9655], ["Sm", 0.7229, 0.4684, 0.7994], ["O", 0.6529, 0.3561, 0.9649], ["Sm", 0.2876, 0.3047, 0.811], ["Sm", 0.678, 0.55, 0.9324], ["O", 0.4865, 0.2686, 0.7053], ["O", 0.7269, 0.2495, 0.7949], ["O", 0.134, 0.2601, 0.7117], ["Sm", 0.7135, 0.2207, 0.9395], ["Sc", 0.3976, 0.8405, 0.7437], ["O", 0.8317, 0.6761, 0.6461], ["Sm", 0.1493, 0.9589, 0.9299], ["O", 0.3409, 0.1596, 0.6446], ["Sc", 0.8568, 0.0033, 0.9426], ["Sm", 0.0079, 0.3358, 0.8696], ["Sm", 0.1591, 0.6152, 0.9343], ["Sm", 0.1356, 0.6482, 0.6745], ["O", 0.9816, 0.4687, 0.6467], ["O", 0.7886, 0.1506, 0.8565], ["O", 0.519, 0.0064, 0.9623], ["Sm", 0.946, 0.2485, 0.7921], ["O", 0.2009, 0.4495, 0.9012], ["O", 0.17, 0.816, 0.963], ["O", 0.3251, 0.7794, 0.7894], ["O", 0.9724, 0.4754, 0.9634], ["O", 0.8062, 0.1494, 0.6436], ["Sc", 0.5256, 0.8444, 0.9385], ["Sm", 0.7219, 0.4953, 0.6793], ["O", 0.8451, 0.6836, 0.9636], ["O", 0.0029, 0.4396, 0.7101], ["Sm", 0.9751, 0.2644, 0.678], ["O", 0.5039, 0.5008, 0.6485], ["O", 0.9801, 0.0319, 0.9065], ["Sm", 0.3078, 0.2977, 0.6779], ["O", 0.3942, 0.5327, 0.83], ["O", 0.0111, 0.5077, 0.8424], ["O", 0.4808, 0.3253, 0.78], ["Sc", 0.5005, 0.6648, 0.6758], ["O", 0.389, 0.5068, 0.7052], ["Sm", 0.4329, 0.6, 0.8792], ["O", 0.9606, 0.6725, 0.7924], ["O", 0.3385, 0.6627, 0.6481], ["O", 0.1758, 0.3048, 0.7711], ["Sm", 0.1654, 0.1012, 0.7431]]}, "definitions": "The barrier for holes is the channel's valence edge less the insulator's, and that for electrons is the insulator's conduction edge less the channel's. By our own rule, the glass's valence edge passes over one filled level for every 20 anions, which in oxides usually puts it 0.2 to 0.7 eV under the highest, and with nitrogen can put it further. Its conduction edge passes over up to as many empty levels that are spread over fewer than ten atoms.", "notes_on_the_results": {"caveats": ["Half or more of this design's stacks partly crystallised, so its mean barriers aren't those of a wholly amorphous insulator."]}, "run_times": ["r²SCAN and HSE06 on the channel's crystal in our DFT code (8 atoms): 8 s on 16 vCPUs (Intel Xeon).", "melt, quench and vibrations of the glass with PET-MAD, 6 runs (100 atoms): 2,267 to 2,489 s each on 4 vCPUs (AMD EPYC).", "r²SCAN relaxation of the glass in our DFT code, 6 runs (100 atoms): 123 to 608 s each on 16 vCPUs (AMD EPYC, Intel Xeon).", "levels of the glass in our DFT code, once with HSE06 and twice with dielectric-dependent PBE0, 6 runs (100 atoms): 244 to 701 s each on 16 vCPUs (AMD EPYC, Intel Xeon).", "melt and quench of the insulator on the channel with PET-MAD, 10 runs (270 atoms): 1,084 to 4,039 s each on 16 vCPUs (AMD EPYC).", "r²SCAN relaxation of the stack in our DFT code, 10 runs (366 atoms): 302 to 954 s each on 16 vCPUs (AMD EPYC, Intel Xeon)."]}